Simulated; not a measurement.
{"formula": "MnCoSi", "space_group": "Pnma", "property": "surface energy and work function", "of": {"face": "(1 0 1)", "termination": "MnSi, with Mn at 0.18 Å beneath it as cut"}, "method": {"name": "r²SCAN on a slab", "program": "dft", "known_error": "In our r²SCAN tests on four faces of Fe and Ni, work functions were 0.25 to 1.0 eV too low, and Fe's mean surface energy matched measurement; other magnets' are untested."}, "notes": ["The slab was started in the crystal's magnetic order, and no other was tried at the face.", "The surface stress is rough: in our test on one face of a metal, it went from 0.8 to 1.9 N/m with the mesh and the thickness.", "The moments are sizes, for each element's outermost atoms, however deep those lie. Each is within a sphere whose radius is about 0.4 of its atom's shortest bond, so a change in that bond at the face changes the value by that alone.", "The cut breaks 18.3 Mn–Co (2.64 to 2.76 Å), 18.3 Mn–Si (2.54 to 2.56 Å), 6.1 Co–Si (2.26 Å) and 6.1 Mn–Mn (3.01 Å) bonds per nm², for the two new faces together.", "The slab is bare and stoichiometric. A learned potential (PET-OMat) chose its cut and starting positions, from which r²SCAN relaxed it. A reconstruction may have been missed, and no other thickness was tried.", "The remaining notes are on the crystal's structure and ground state.", "r²SCAN can give a metal moments that are too large, or that the real one lacks, and can choose the wrong order.", "r²SCAN's large moments on Mn made several metals' volumes over 5% too large in our tests."], "values": {"surface_energy_J_per_m2": 1.88, "work_function_eV": 4.38, "tensile_surface_stress_averaged_over_directions_N_per_m": 0.0, "outer_atoms_move_out_from_slab_middle_A": {"Mn": -0.16, "Si": -0.03}, "moment_within_spheres_of_topmost_atoms_μB": {"Mn": 3.63, "Co": 1.22}, "their_moment_within_spheres_in_the_crystal_μB": {"Mn": 3.36, "Co": 0.83}}, "structure": {"cell": {"a": 5.766, "b": 3.698, "c": 6.749}, "sites": [["Mn", "4c", 0.017, 0.25, 0.187], ["Co", "4c", 0.1612, 0.25, 0.5583], ["Si", "4c", 0.2755, 0.25, 0.8783]], "relaxed_in": "r²SCAN", "starting_structure": "a measured one from the Crystallography Open Database", "slab": {"atoms": 36, "thickness_A": 13.2, "surface_cell": {"a": 3.7, "b": 8.88, "gamma": 90.0}}}, "ground_state": {"method": "r²SCAN", "program": "dft", "energy_above_hull_meV_per_atom": 0, "magnetic_order": "ferromagnetic"}, "run_times": {"this_property": ["The learned potential PET-OMat, first guess at the structure, which DFT may not use (12 atoms): 8 s on 4 vCPUs (AMD EPYC).", "The learned potential PET-OMat, screening and relaxations of candidate slabs, 3 runs (at most 96 atoms): from 40 s (1 face) to 2.7 min (13 faces) on 16 vCPUs, summing to 4.2 min.", "r²SCAN relaxation in a fixed cell, 3 runs (spin-polarised, cell with vacuum): from 2.8 min (24 atoms, 60 k-points, 5 steps) to 11 min (24 atoms, 70 k-points, 4 steps) on 16 vCPUs, summing to 20 min.", "r²SCAN single point, 6 runs (spin-polarised): from 54 s (12 atoms, 1,620 k-points) to 5.5 min (36 atoms, 105 k-points, cell with vacuum) on 16 vCPUs, summing to 14 min.", "Together these used 10 vCPU-hours.", "These runs were for 3 cuts of its faces together."]}}